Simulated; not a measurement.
{"formula": "YbRhO3", "space_group": "Cmcm", "property": "Bader charges", "method": {"name": "r²SCAN, with Bader's analysis of the density", "program": "our DFT code", "known_error": "In our tests on over 100 crystals, our DFT code's and VASP's mean charges of an element differed by 0.01 e in the median, and by about 0.3 e at most, in perchlorates, where our DFT code's match a calculation with all the electrons."}, "notes": ["A Bader charge is not an oxidation state: in a salt it's usually smaller, and in an alloy it also counts how the atoms share the space.", "Our own script averages the atoms' charges, and gives any maximum of the density on a bond between two like atoms of a non-metal or metalloid to those atoms.", "The values leave out spin–orbit coupling.", "The remaining notes are on the crystal's structure and ground state.", "r²SCAN binds trivalent Yb too weakly, by about 0.6 eV for each Yb atom beyond its usual error, and divalent YbCl₂ by 0.4, in our tests against measurement. It also puts Yb's filled 4f levels too high, which narrows the gap of a compound of divalent Yb or closes it.", "r²SCAN can give a metal moments that are too large, or that the real one lacks, and can choose the wrong order."], "caution": "Some of these results are doubtful; see the notes after them.", "structure": {"cell": {"a": 3.166, "b": 9.566, "c": 7.209}, "sites": [["Yb", "4c", 0, 0.2492, 0.25], ["Rh", "4a", 0, 0, 0], ["O", "4c", 0, 0.9088, 0.25], ["O", "8f", 0, 0.3646, 0.5515]], "relaxed_in": "r²SCAN", "starting_structure": "a calculated one from the Open Quantum Materials Database"}, "values": {"mean_charges_e": null}, "ground_state": {"method": "r²SCAN", "program": "our DFT code", "energy_above_hull_meV_per_atom": 23, "magnetic_order": "antiferromagnetic", "kind_of_order_is_decided_in_this_method": false}, "notes_on_the_results": {"notes": ["A run for this analysis departs from the ground state's: the energy differs by over 25 meV per atom. So one of the two isn't converged, or they are in different states. For that reason its figures, which follow, don't count as the crystal's values.", "Bader charges, in e, as each element's mean: Yb +2.05, Rh +1.35 and O −1.13.", "The atoms' regions have mean volumes, in Å³, of: Yb 11.5, Rh 11.6 and O 10.5.", "The remaining notes are on the crystal's structure and ground state.", "The crystal lies 23 meV per atom above another structure of this formula, one built by analogy with a form of TmRhO₃, in space group Pnma.", "The magnetic order is undecided, since the states that were compared may fill their orbitals differently.", "With an open 4f shell on Yb, the crystal may really have a gap: in our tests r²SCAN left none in NaYbS₂, to which HSE06 gave 2.2 eV."]}, "run_times": {"this_property": ["Our DFT code, r²SCAN single point with Bader charges (20 atoms, 432 k-points, spin-polarised): 2.0 min on 16 vCPUs (Intel Xeon)."]}}